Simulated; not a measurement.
{"formula": "ScCrF5", "space_group": "P2_1/c", "property": "effective masses", "method": {"name": "r²SCAN+U without spin–orbit coupling or phonons, as the bare bands' conductivity masses, averaged over each edge's carriers at 300 K", "program": "The DFT code and BoltzTraP2 26.3.1"}, "notes": ["A carrier's mass is the harmonic mean over directions.", "The distance to the next band is the least at one k-point, among the states within 0.1 eV of the edge.", "A density-of-states mass is that of one band with both spins which would hold as many carriers.", "The moments are held in their order, which a real crystal may have lost at 300 K. Another order, even of nearly the same energy, can halve or double a heavy mass.", "Values are capped at 50 mₑ. A heavier mass is only rough, and the interpolation's noise can make it far too light.", "These masses can depend strongly on the U, and with the same U two codes differed by a quarter in one of our tests. Real carriers in such a crystal may hop as small polarons, which are left out.", "Coordinates of k are in the reciprocal axes of the conventional cell.", "The remaining notes are on the crystal's structure and ground state.", "In our tests on five chlorides and bromides, the gap in r²SCAN with a U was up to 1.5 eV too narrow. We have tested no fluoride, whose gap may be several eV too narrow.", "r²SCAN+U can choose the wrong magnetic order, or give one to a crystal that really has none."], "caution": "Some of these results are doubtful; see the notes after them.", "values": {"electron_mass_mₑ": 3.6, "electron_masses_by_direction_mₑ": {"along a": 2.4, "along b": 2.8, "normal to the ab plane": 17}, "electron_density_of_states_mass_mₑ": 2.7, "effective_density_of_conduction_states_at_300_K_per_cm3": 1.1e+20, "conduction_bottom_at": "Γ", "distance_to_the_next_conduction_band_of_its_spin_eV": 0.0, "distance_to_the_conduction_bottom_of_the_other_spin_eV": 0.4, "hole_mass_mₑ": 26, "hole_masses_by_direction_mₑ": {"at 3° from c": 12, "along b": 38, "at 3° from the normal to the bc plane": "over 50"}, "hole_density_of_states_mass_mₑ": 11, "effective_density_of_valence_states_at_300_K_per_cm3": 8.5e+20, "valence_top_at": "zone-boundary point k = (0.5, 0, 0)", "distance_to_the_next_valence_band_of_its_spin_eV": 0.0, "distance_to_the_valence_top_of_the_other_spin_eV": "over 3"}, "structure": {"cell": {"a": 5.433, "b": 9.986, "c": 7.954, "beta": 105.61}, "sites": [["Sc", "4e", 0.0766, 0.2439, 0.363], ["Cr", "4e", 0.4978, 0.5035, 0.7231], ["F", "4e", 0.106, 0.2163, 0.6184], ["F", "4e", 0.1909, 0.605, 0.2156], ["F", "4e", 0.1932, 0.6167, 0.6617], ["F", "4e", 0.3505, 0.1046, 0.3789], ["F", "4e", 0.3527, 0.1116, 0.937]], "relaxed_in": "r²SCAN+U (U = 1 eV on Cr)", "starting_structure": "a calculated one from the Alexandria database"}, "ground_state": {"method": "r²SCAN+U", "program": "dft", "energy_above_hull_meV_per_atom": 24, "magnetic_order": "ferromagnetic", "kind_of_order_is_decided_in_this_method": false}, "notes_on_the_results": {"notes": ["Holes, whose edge lies at the zone-boundary point k = (0.5, 0, 0): 12.2 mₑ at 3° from c, 38.5 along b and 110 at 3° from the normal to the bc plane, with a harmonic mean of 25.5. Their density-of-states mass, that of one band with both spins which would hold as many carriers as all their valleys do, is 10.5 mₑ. At the edge's own wavevector, the next band of its spin lies 0.06 eV lower. Among the states within 0.1 eV of the edge, that vertical distance falls to zero. The other spin's edge lies about 4.10 eV lower.", "The remaining notes are on the crystal's structure and ground state.", "The lowest calculated mixture of competing phases rests on the fitted energy of Cr, with which that metal's compounds are usually off by 0.1 eV for each of its atoms, and seldom by over 0.3. Alloys and other metal-rich compounds of Cr are left out in r²SCAN+U, and one of them might lower the mixture.", "The magnetic order is undecided, since the lowest states are too close to rank with confidence.", "The gap depends on the order: in r²SCAN+U and on the same k-points, another state, with opposed spins and no net moment, has a gap that is 0.15 eV wider."], "on_the_method": {"known_error": "We have no test on magnets or on bands as narrow as its electrons' and holes', whose masses depend strongly on the functional and the U, and whose real carriers often hop as small polarons."}}, "run_times": {"this_property": ["r²SCAN+U single point with band energies, 5 runs (28 atoms, 108 k-points, spin-polarised): from 36 s (bands at 52 k-points) to 1.9 min (bands at 320 k-points) on 16 vCPUs (AMD EPYC), summing to 7.0 min.", "BoltzTraP2, band interpolation and Boltzmann transport (28 atoms, 14 bands, 435 irreducible k-points): 7 s on 4 vCPUs (AMD EPYC).", "Together these used 1.9 vCPU-hours."]}}